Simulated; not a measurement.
{"formula": "ScNi5", "space_group": "P6/mmm", "property": "Bader charges", "method": {"name": "r²SCAN, with Bader's analysis of the density", "program": "our DFT code", "known_error": "In our tests on over 100 crystals, our DFT code's and VASP's mean charges of an element differed by 0.01 e in the median, and by about 0.3 e at most, in perchlorates, where our DFT code's match a calculation with all the electrons."}, "notes": ["Sites are numbered by element in the order of the structure's list, and are given only where an element's atoms differ by 0.05 e or more.", "A Bader charge is not an oxidation state: in a salt it's usually smaller, and in an alloy it also counts how the atoms share the space.", "Our own script averages the atoms' charges, and gives any maximum of the density on a bond between two like atoms of a non-metal or metalloid to those atoms.", "Electrons between the atoms, as in an electride, count as an atom's unless the density has a maximum there.", "The remaining notes are on the crystal's structure and ground state.", "r²SCAN can give a metal moments that are too large, or that the real one lacks, and can choose the wrong order."], "values": {"mean_charges_e": {"Sc": 1.67, "Ni": -0.33}, "charges_of_unlike_sites_e": {"Ni1": -0.38, "Ni2": -0.3}, "mean_basin_volumes_Å3": {"Sc": 10.7, "Ni": 12.8}}, "structure": {"cell": {"a": 4.701, "c": 3.916}, "sites": [["Sc", "1a", 0, 0, 0], ["Ni", "2c", "1/3", "2/3", 0], ["Ni", "3g", 0.5, 0, 0.5]], "relaxed_in": "r²SCAN", "starting_structure": "a measured one from the Crystallography Open Database"}, "ground_state": {"method": "r²SCAN", "program": "our DFT code", "energy_above_hull_meV_per_atom": 14, "magnetic_order": "ferromagnetic"}, "run_times": {"this_property": ["Our DFT code, r²SCAN single point with Bader charges (6 atoms, 1,404 k-points, spin-polarised): 37 s on 4 vCPUs (AMD EPYC)."]}}